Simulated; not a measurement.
{"formula": "SrCrVO5", "space_group": "C2/c", "property": "lattice thermal conductivity", "of": {"temperature_K": 300}, "method": {"name": "the phonons' Boltzmann equation with three-phonon, four-phonon and isotope scattering but none by spins, and wave-like tunnelling between branches, on forces from r²SCAN+U", "program": "The DFT code, phono3py 4.13 and FourPhonon 1.3, with our own scripts for the force constants", "known_error": "In our test of r²SCAN near 300 K on 44 crystals that are bonded in three dimensions, it lay typically 13% above single crystals' measured values and 50% above polycrystals', and one in ten was off by a factor of 2. None of those was a metal or a magnet, or held hydrogen."}, "notes": ["The crystal is taken as perfectly ordered, and any mixing of its elements on one kind of site, as in a solid solution, would usually lower the conductivity, and greatly if their masses differ widely.", "The conductivity is a mean over directions, for the perfect lattice as it is at 0 K, whether or not that survives to this temperature.", "The force constants were fitted to the forces in 86 randomly displaced supercells, with Born charges found by perturbation theory with PBEsol+U, on the crystal as relaxed in that, with a U of 2.8 eV on Cr and 2.4 eV on V.", "The forces are those of the antiferromagnetic state that was calculated, at 0 K. Heat that the spins carry is left out, and so is their scattering of phonons. That scattering would lower the lattice's part, above all where the spins are disordered. In our test at 300 K, MnF₂, MnO and MnTe, and NiO and Fe₂O₃ with a U, came out at 0.7 to 1.4 times their measured conductivities, but Cr₂O₃ at 3.4 times.", "The strongest bonds set the cubic forces' share, which says little of a loosely held atom.", "The carriers' medians are weighted by the heat that each mode carries, and that of the free path needn't be the product of the other two. These medians follow whichever modes still carry the heat, so more scattering can raise them.", "Branches are counted from the lowest at each wavevector.", "The phonons' mesh has 490 wavevectors, and a listed mode's share of the heat is that of all its equivalent wavevectors together. The modes nearest Γ also stand for the longer waves that the mesh misses, so their shares, and those of the lowest frequencies, depend on the mesh.", "Tunnelling between branches is in the conductivity, and is left out of the shares of the heat and of the medians.", "An element's sites are numbered in the order in which the structure lists them.", "The heat capacity and the diffusivity too are the vibrations' alone.", "Wavevectors q are in the reciprocal axes of the conventional cell.", "The remaining notes are on the crystal's structure and ground state.", "In our tests on oxides, the gap in r²SCAN with a U missed measured ones by 0.5 eV on average, and was about as often too wide as too narrow.", "r²SCAN+U can choose the wrong magnetic order, or give one to a crystal that really has none."], "values": {"conductivity_W_per_m_K": 4.3, "conductivity_by_axis_W_per_m_K": {"a": 4.3, "b": 3.8, "c": 4.3}, "principal_conductivities_W_per_m_K": [3.8, 3.8, 5.4], "isotopically_pure_conductivity_W_per_m_K": 4.3, "conductivity_in_100_nm_grains_W_per_m_K": 3.4, "conductivity_by_axis_within_one_100_nm_grain_W_per_m_K": {"a": 3.3, "b": 3.1, "c": 3.4}, "frequency_below_which_heat_is_carried_in_100_nm_grains_cm-1": {"50%": 88, "90%": 325}, "percent_of_heat_by_the_lowest_three_branches_in_100_nm_grains": 53, "lattice_thermal_diffusivity_mm2_per_s": 1.8, "isochoric_heat_capacity_MJ_per_m3_K": 2.42, "heat_carriers": {"median_free_path_nm": 15, "median_speed_km_per_s": 3.0, "median_lifetime_ps": 4.4, "percent_of_heat_capacity_that_carries_half_the_heat": 1.3}, "frequency_below_which_heat_is_carried_cm-1": {"50%": 70, "90%": 280}, "percent_of_heat_by_frequency_cm-1": {"0 to 50": 33, "50 to 100": 33, "100 to 150": 13, "150 to 200": 6, "200 to 250": 4, "250 to 300": 3, "300 to 350": 2, "350 to 400": 1, "400 to 450": 1, "450 to 500": 1, "over 500": 4}, "percent_of_heat_by_branch": {"1": 18, "2": 28, "3": 17, "4": 7, "5": 4, "6": 2, "7 to 48": 25}, "modes_that_carry_the_most_heat": [{"branch": 2, "at": "q = (0, 0, 1/7)", "equivalent_wavevectors": 2, "frequency_cm-1": 26, "speed_km_per_s": 4.9, "lifetime_ps": 33, "percent_of_heat": 2.9}, {"branch": 2, "at": "q = (0, 1/5, 1/7)", "equivalent_wavevectors": 4, "frequency_cm-1": 41, "speed_km_per_s": 4.2, "lifetime_ps": 24, "percent_of_heat": 2.7}, {"branch": 3, "at": "q = (0, 0, 1/7)", "equivalent_wavevectors": 2, "frequency_cm-1": 47, "speed_km_per_s": 6.0, "lifetime_ps": 20, "percent_of_heat": 2.7}, {"branch": 1, "at": "q = (1/7, 0, 0)", "equivalent_wavevectors": 2, "frequency_cm-1": 22, "speed_km_per_s": 2.9, "lifetime_ps": 65, "percent_of_heat": 2.2}, {"branch": 2, "at": "q = (1/7, 0, 0)", "equivalent_wavevectors": 2, "frequency_cm-1": 25, "speed_km_per_s": 3.3, "lifetime_ps": 49, "percent_of_heat": 2.1}, {"branch": 3, "at": "q = (0, 1/5, 0)", "equivalent_wavevectors": 2, "frequency_cm-1": 56, "speed_km_per_s": 7.4, "lifetime_ps": 9.0, "percent_of_heat": 2.0}, {"branch": 2, "at": "q = (0, 1/5, 0)", "equivalent_wavevectors": 2, "frequency_cm-1": 25, "speed_km_per_s": 3.3, "lifetime_ps": 44, "percent_of_heat": 2.0}, {"branch": 2, "at": "q = (1/7, 1/5, −1/7)", "equivalent_wavevectors": 4, "frequency_cm-1": 39, "speed_km_per_s": 3.6, "lifetime_ps": 22, "percent_of_heat": 1.9}], "heat_capacity_weighted_anharmonic_linewidth_percent_of_frequency": 2.1, "cubic_forces_at_classical_thermal_displacements_percent_of_harmonic": 15, "four_phonon_percent_of_heat_carrying_phonons_scattering": 7, "tunnelling_percent_of_conductivity": 9}, "structure": {"cell": {"a": 6.864, "b": 9.081, "c": 7.202, "beta": 113.58}, "sites": [["Sr", "4e", 0, 0.3234, 0.25], ["Cr", "4a", 0, 0, 0], ["V", "4e", 0, 0.6861, 0.25], ["O", "4e", 0, 0.0634, 0.25], ["O", "8f", 0.0989, 0.2064, 0.61], ["O", "8f", 0.1901, 0.4283, 0.9108]], "relaxed_in": "r²SCAN+U (U = 1 eV on Cr and 1 eV on V)", "starting_structure": "a calculated one from the Alexandria database"}, "ground_state": {"method": "r²SCAN+U", "program": "dft", "energy_above_hull_meV_per_atom": 76, "magnetic_order": "antiferromagnetic"}, "notes_on_the_results": {"notes": ["The direction of the lowest principal value lies along b.", "The conductivity would be 9% higher without four-phonon scattering, and 3% lower in the relaxation-time approximation.", "Our own correction for the longest sound waves, which phono3py's mesh samples poorly, gives 12% of the conductivity.", "The grains' walls are taken to scatter every phonon. The conductivity in grains includes 0.41 W/(m K) of tunnelling, which was calculated again with the walls' scattering added to the modes' widths. The values by axis within one grain include tunnelling.", "Tunnelling isn't calculated again for the mean values without four-phonon scattering and with one isotope of each element, but is held at 0.41 W/(m K).", "By the fitted force constants, the lowest optical mode at Γ is 62 cm⁻¹, with 77% of its kinetic energy on Sr and 15% on O; and the lowest mode of the waves that double the cell, at q = (1/2, 1/2, 1/2), is 48 cm⁻¹, with 59% of its kinetic energy on Sr and 28% on O (14% on O3). A mode can be low because its atoms are heavy, so these shares needn't show which atom is held most loosely.", "A separate calculation of its harmonic spectrum, by frozen waves, found no imaginary mode at its own wavevectors."]}, "run_times": {"this_property": ["Drawing of randomly displaced supercells: 2 s on 4 vCPUs (AMD EPYC).", "r²SCAN+U single point, 90 runs (spin-polarised): from 10 s (48 atoms, 12 k-points) to 1.9 min (80 atoms, 12 k-points) on 16 vCPUs, summing to 80 min.", "PBEsol+U single point (16 atoms, 48 k-points, spin-polarised): 23 s on 4 vCPUs (Intel Xeon).", "PBEsol+U single point, 2 runs (16 atoms, spin-polarised): 11 s (192 k-points) and 38 s (240 k-points) on 16 vCPUs.", "PBEsol+U relaxation (16 atoms, 100 k-points, spin-polarised, 6 steps): 23 s on 16 vCPUs (Intel Xeon).", "PBEsol+U single point with band energies, 3 runs (16 atoms, 192 k-points, spin-polarised): from 8 s (bands at 15 k-points) to 42 s (bands at 299 k-points) on 16 vCPUs (AMD EPYC), summing to 59 s.", "PBEsol+U DFPT permittivity and Born charges with their ground state (16 atoms, 120 k-points, further k-points of its own for the field's response, spin-polarised): 2.9 min on 16 vCPUs (Intel Xeon).", "phono3py and FourPhonon, phonon Boltzmann transport with three-phonon scattering and randomly sampled four-phonon processes, after a fit of force constants to given forces (16 atoms, 490 three-phonon q-points): 8.2 min on 16 vCPUs (AMD EPYC).", "Together these used 25 vCPU-hours."]}}